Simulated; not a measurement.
{"formula": "Li2Cd5O5", "space_group": "C2/m", "property": "band gap", "method": {"name": "HSE06, without phonons or spin–orbit coupling", "program": "dft", "known_error": "In our tests HSE06 closed several narrow gaps, of up to 0.3 eV, and an optical one of 0.75 eV. A zero can also be false where the real crystal has a lower symmetry."}, "notes": ["The calculation keeps the crystal's symmetry, so it could miss a gap that needs orbitals or charges to order, or atoms to pair."], "values": {"band_gap_eV": 0.0}, "structure": {"cell": {"a": 11.113, "b": 3.244, "c": 8.905, "beta": 92.13}, "sites": [["Li", "4i", 0.4918, 0, 0.2713], ["Cd", "2a", 0, 0, 0], ["Cd", "4i", 0.1465, 0, 0.4734], ["Cd", "4i", 0.267, 0, 0.8439], ["O", "2d", 0, 0.5, 0.5], ["O", "4i", 0.0979, 0, 0.2242], ["O", "4i", 0.3667, 0, 0.0986]], "relaxed_in": "r²SCAN", "starting_structure": "a calculated one from the Alexandria database"}, "ground_state": {"method": "r²SCAN", "program": "dft", "energy_above_hull_meV_per_atom": 48, "band_gap_eV": 0.0, "magnetic_order": "none"}, "notes_on_the_results": {"notes": ["The valence and conduction bands overlap, by at least 0.64 eV."]}, "run_times": {"this_property": ["HSE06 single point with band energies (12 atoms, 96 k-points, bands at 5 k-points): 19 s on 16 vCPUs (AMD EPYC 9R45)."]}}